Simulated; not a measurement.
{"formula": "La8NiCu2", "space_group": "C2/m", "property": "orbital make-up of the electronic states", "method": {"name": "r²SCAN, with Löwdin's projections of the states", "program": "our DFT code", "known_error": "In our tests on 61 crystals, our DFT code and VASP agreed within 0.05 eV on a centre and 1 point on a share nine times in ten, but another choice of orbitals often changes a share by 10 to 60% of itself, and typically moves a centre by 0.1 eV, or by 0.3 for an early metal's d and 0.7 for a metal's p."}, "notes": ["Our DFT code projects the states on free atoms' orbitals, made orthogonal by Löwdin's method, and our own script averages over energy, so counts and shares are approximate.", "A shell's centre is the mean energy of the middle 80% of its filled states, over all its element's atoms, and its marks are the means around their 10% and 90% points. Its count includes its share of the bonds, so a formally empty shell has one too.", "Energies are from the Fermi level, and states are counted down to −12 eV, or −17 for La 5d. A shell may have gaps between its marks, so its centre is a mean and needn't be a level. Weight in a distant band can pull a mark far out, and the centre too.", "Densities of states are of both spins, and are converged to about 5%, except beside narrow peaks and in dips. Those at the Fermi level are averaged over about 0.1 eV, so beside a steep edge they take in its tail.", "The rest of the states lies in shells that aren't named, such as most elements' outer s, or in no orbital, as between the atoms. Most metals' empty p shells aren't projected on, so their neighbours' counts and shares take in part of that weight.", "The d shell of La is wide enough to take in part of the neighbours' states, so its weight in the filled states and at the Fermi level can be too high.", "The f shell of La is empty in the free atom, so its count is mixed in from other states, and its weight in the filled states and at the Fermi level depends much on the projection."], "values": {"filled_shells": {"La 5d": {"electrons_per_atom": 2.4, "centre_eV": -1.32, "lower_mark_eV": -3.3, "upper_mark_eV": -0.3}, "La 4f": {"electrons_per_atom": 0.1, "centre_eV": -1.06, "lower_mark_eV": -3.0, "upper_mark_eV": -0.2}, "Ni 3d": {"electrons_per_atom": 8.8, "centre_eV": -1.85, "lower_mark_eV": -2.1, "upper_mark_eV": -1.1}, "Cu 3d": {"electrons_per_atom": 9.6, "centre_eV": -3.21, "lower_mark_eV": -3.3, "upper_mark_eV": -3.1}}, "states_at_the_fermi_level_per_eV_per_atom": 0.87, "mean_states_per_eV_per_atom_in_ranges_from_the_fermi_level": {"−1.5 to 0 eV": 1.07, "−0.3 to 0 eV": 0.9, "0 to 0.3 eV": 1.06, "0 to 1.5 eV": 1.45}, "shares_at_the_fermi_level_percent": {"La 5d": 70, "La 4f": 9, "Ni 3d": 4, "Cu 3d": 2, "the rest": 15}, "states_at_the_fermi_level_per_eV_per_atom_of_its_element": {"La 5d": 0.84, "La 4f": 0.1, "Ni 3d": 0.4, "Cu 3d": 0.089}}, "structure": {"cell": {"a": 18.563, "b": 5.111, "c": 6.921, "beta": 102.04}, "sites": [["La", "4i", 0.0861, 0, 0.4436], ["La", "4i", 0.1646, 0, -0.0299], ["La", "4i", 0.3007, 0, 0.6555], ["La", "4i", 0.4692, 0, 0.1986], ["Ni", "2a", 0, 0, 0], ["Cu", "4i", 0.3125, 0, 0.2522]], "relaxed_in": "r²SCAN", "starting_structure": "a calculated one from the Alexandria database"}, "ground_state": {"method": "r²SCAN", "program": "our DFT code", "energy_above_hull_meV_per_atom": 34, "magnetic_order": "none"}, "notes_on_the_results": {"notes": ["Within 1.5 eV of the Fermi level the density of states, per eV and atom and averaged over about 0.1 eV, is highest (2.11) at the upper end of that range. Within 1.5 eV of the Fermi level it is lowest (0.84) at −0.05 eV."]}, "run_times": {"this_property": ["Our DFT code, r²SCAN single point with density of states (11 atoms, 294 k-points, 1,960-point k-mesh for the density of states): 2.6 min on 16 vCPUs (Intel Xeon)."]}}